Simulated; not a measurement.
{"formula": "Zr3Te", "space_group": "I-4", "property": "plasma frequency and Fermi velocity", "method": {"name": "r²SCAN", "program": "The DFT code and BoltzTraP2 26.3.1", "known_error": "In our tests on 28 metals, its plasma frequencies missed the measured ones by 13% in the median and were mostly too high, most of all in the magnets Fe and FeSn, at 1.7 and 2.6 times the measured."}, "notes": ["BoltzTraP2 interpolated the bands from 214 irreducible k-points. The sums over the Fermi surface are at 300 K, without spin–orbit coupling. The plasma frequency is Drude's, unscreened. All electrons are taken to have one mean free path λ, which isn't calculated. Correlations that make electrons heavier are left out."], "values": {"plasma_frequency_eV": 1.36, "rms_fermi_velocity_1e5_m_per_s": 1.55, "resistivity_times_mean_free_path_1e-16_ohm_m2": 44.4, "lowest_plasma_frequency_eV": 1.2, "highest_plasma_frequency_eV": 1.44, "resistivity_times_mean_free_path_along_best_axis_1e-16_ohm_m2": 40.8, "resistivity_times_mean_free_path_along_worst_axis_1e-16_ohm_m2": 53.9}, "structure": {"cell": {"a": 11.392, "c": 5.664}, "sites": [["Zr", "8g", 0.0195, 0.1414, 0.2276], ["Zr", "8g", 0.0823, 0.6032, 0.0386], ["Zr", "8g", 0.1856, 0.7171, 0.4871], ["Te", "8g", 0.0329, 0.2113, 0.7264]], "relaxed_in": "r²SCAN", "starting_structure": "a calculated one from the Materials Project"}, "ground_state": {"method": "r²SCAN", "program": "dft", "energy_above_hull_meV_per_atom": 0, "magnetic_order": "none"}, "notes_on_the_results": {"notes": ["The plasma frequency is 1.44 eV in the ab plane and 1.20 along c, with a root mean square of 1.36.", "The resistivity times λ is 40.8 × 10⁻¹⁶ Ω m² in the ab plane and 53.9 along c, with a harmonic mean of 44.4."]}, "run_times": {"this_property": ["r²SCAN single point with band energies, 5 runs (16 atoms, 160 k-points): from 37 s (bands at 34 k-points) to 2.8 min (bands at 320 k-points) on 16 vCPUs, summing to 8.1 min.", "BoltzTraP2, band interpolation and Boltzmann transport, 3 runs (16 atoms, 9 bands): from 4 s (96 irreducible k-points) to 5 s (214 irreducible k-points) on 4 vCPUs (Intel Xeon), summing to 14 s.", "Together these used 2.2 vCPU-hours."]}}